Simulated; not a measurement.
{"step": "RhF6* → RhF5* + F*", "covered_by": "CH3CH(CH2)CH3*, 3 in the cell, or 3.0 a nm²", "abbreviations": {"CH3CH(CH2)CH3": "isobutyl, C4H9"}, "face": "RhAl(110)", "about": "Part of a network of reactions for the thermal atomic layer deposition of RhAl on itself. The slab was cut from the crystal at rev-vdW-DF2's lattice (a = 2.990 Å), and is 6.4 Å thick, with its lowest 50% of atoms held and Al and Rh outermost. In rev-vdW-DF2 it had the lowest surface energy of 8 endings of 5 low-index faces that aren't polar, each in its smallest cell, at chemical potentials midway between those of the film's equilibria with its two neighbouring solids. In rev-vdW-DF2's tests of this slab with Cl, CO and an adatom, a finer k-mesh than the energies' moved an energy of adsorption by up to 0.04 eV (2.3%), a wider cell (where the site was the same) by 0.009 eV (0.5%), and more held layers by 0.06 eV (3.7%), where the percentages are of those energies' mean size.", "method": "Plane-wave PAW DFT in our DFT code. rev-vdW-DF2 made the structures and vibrations, from starts that learned potentials proposed, and r²SCAN+rVV10, optB88-vdW and RPBE are single points on those structures. optB88-vdW is close kin to rev-vdW-DF2, so their agreement shows little. RPBE has no dispersion, so it binds large fragments too weakly, to the slab and to each other. A star marks what is adsorbed. Energies are electronic, with no zero-point energy unless they say so. PET-MAD ran with D3 dispersion. The slab is Al32Rh32, with its lowest 32 atoms held, in a cell of 1.01 nm² by 25 Å, with a dipole correction. Its k-mesh is 2×2 shifted for structures and 3×3 for energies, which are extrapolated from a Gaussian smearing of 0.2 eV. Each energy had a search for lower electronic states. rev-vdW-DF2's also tested for a magnet, and the other methods have spin only where it found one. In a bond or a structure the slab's atoms are marked (s) and the layer's (l), and z is from the slab's highest atom under the layer alone. Atoms count as bonded within 1.22 times the sum of their covalent radii plus 0.1 Å, and hollows of different stacking aren't told apart. Wavenumbers are with the slab held still, so by the reduced mass the stretch of a bond to one of its atoms is too low, by up to about half where that atom is much the lighter. The layer is held still too, so the stretch of a heavy atom's bond to one of its light atoms can be several times too low. The layer's copies are spectators, and whatever the equation names is added to them. Every structure has that same count, which stay whole on the slab but are arranged anew, and its energy is taken against the layer alone, as its own search arranged it, which needn't be the lowest way. What is added can squeeze the spectators into the rest of a small cell, which can cost more than on a wide face at this coverage. Only a metal atom that is added, bare or in a complex, may bond to spectators, and not if one of its ligands is their like. Any other bond to one counts as another species, and so as another step. Whether such a layer would form, or last at a process's temperature, isn't tested here. Each reactant and product is at its lowest found, in a cell of its own with the whole layer. But RhF6* was sought by landing the free molecule, so a lower form may lie behind a barrier. A path may pass through such a form, and the values still count from the given one.", "the_layer_alone_in_rev-vdW-DF2": {"copies_by_their_bonds": {"C to 1 Rh": 3}}, "search": "The learned potential PET-MAD began 18 scans and 40 guesses with the bonds half made, tried tops in 112 further arrangements of the spectators, and refined the lowest. DFT tried 3 of its lowest paths, and a lower one may exist. Moves between sites, of the spectators too, are taken to be faster than the step.", "known_errors": ["Against 15 barriers of small molecules on Ru, Rh, Ir and NiAl, derived from measurements (three are those of functionals that match molecular beams, one of them RPBE), the mean absolute error was 0.41 eV (46% of the mean size) in rev-vdW-DF2, 0.50 (55%) in r²SCAN+rVV10, 0.35 (39%) in optB88-vdW and 0.16 (18%) in RPBE. On average rev-vdW-DF2 put the 7 from the gas 0.56 eV (77%) too low, the 5 splittings on the surface 0.29 eV (31%) too low and the 3 recombinations 0.28 eV (22%) too high. In rev-vdW-DF2, 29 differences between them of over 0.2 eV (0.87 on average) were 58% off, and 86% had the right sign. So rev-vdW-DF2 missed our pass mark (0.2 eV and 25%, with differences under 50% off and 85% right in sign). RPBE met it. Trends between faces are barely tested. No measured case had a halogen, a precursor or a large ligand, or was on Mo or a silicide.", "In all 26 whole reactions that were checked against tabulated enthalpies (of metal halides, carbonyls and RuO₄), all four methods put the way from the gaseous precursor to the film too far uphill, by a mean 1.6 to 1.9 eV a molecule (47% to 57% of the mean size). Their spread doesn't show this error, and how it's shared among the steps is unknown.", "That check is of clean faces. Among spectators only two values were checked, water's binding among O on Ru and CO's barrier to burning among O on Rh (with 0.44 of a layer, against the measured 0.5), and the mean absolute error was 0.18 eV (20% of the mean size) in rev-vdW-DF2, 0.33 (37%) in r²SCAN+rVV10, 0.18 (21%) in optB88-vdW and 0.27 (30%) in RPBE. These are too few for a pass.", "A lower arrangement may exist. A fragment that is no step's reactant has seldom had such a start.", "Of 161 random states and tops on covered faces, a search twice as long from another seed found one lower by over 0.1 eV for 29 (18%), by 1.12 eV at most, and only a higher one for 25. It found one for 1 of the 2 that had none.", "In 14 random cases with no spin in the narrower cells, VASP's r²SCAN+rVV10 gave the saddles' heights over their two ends within 0.008 eV of this program's on average (1.0% of their mean size), and 0.04 eV at worst."], "outcome": "The top is a saddle that was converged on DFT's forces, with a negative curvature along its mode. DFT relaxations from its two sides gave the structures before and after it. Those could stop at 0.05 eV/Å, so either may be a shelf and no true minimum.", "top_above_the_free_molecule_eV": {"covered": {"rev-vdW-DF2": -7.64, "r²SCAN+rVV10": -8.52, "optB88-vdW": -8.22, "RPBE": -5.62, "range": "2.90 eV, 39% of their mean size (0.88 eV without RPBE)", "signs": "agree"}}, "in_rev-vdW-DF2": {"apart": {}, "along_the_path": {"before": {"eV_against_the_top_on_the_structures_mesh": -0.04, "parting_Rh1–F7_Å": 2.28, "bonded": "Rh to 1 Rh; F to 1 Al (×4)"}, "top": {"eV_against_the_top_on_the_structures_mesh": 0.0, "parting_Rh1–F7_Å": 2.4, "bonded": "Rh to 1 Rh; F to 1 Al (×4)"}, "after": {"eV_against_the_top_on_the_structures_mesh": -1.57, "parting_Rh1–F7_Å": 3.81, "bonded": "Rh to 2 Al and 1 Rh; F to 2 Al and 1 Rh (×2); F to 1 Al (×3)"}}, "at_the_top": {"bonds_to_the_slab_Å": {"Rh1–Rh(s)": [2.99], "F2–Al(s)": [1.74], "F4–Al(s)": [1.75], "F6–Al(s)": [1.73], "F7–Al(s)": [1.75]}, "own_bonds_Å": {"Rh1–F2": 2.29, "Rh1–F3": 1.9, "Rh1–F4": 2.21, "Rh1–F5": 1.9, "Rh1–F7": 2.4}, "bader_charge_e": -3.16, "bader_charges_e": {"Rh1": 1.29, "F2": -0.83, "F3": -0.54, "F4": -0.83, "F5": -0.55, "F6": -0.86, "F7": -0.84}, "work_function_eV": {"the_layer_alone": 4.27, "with_it": 5.67}, "moment_of_the_cell_μB": 1.25, "to_the_nearest_spectators_Å": ["F6–H(l) 2.19", "F5–H(l) 2.26", "F7–H(l) 2.53"], "structure_Å": "Rh1 0.00 0.00 2.68; F2 -2.14 0.03 1.87; F3 -0.49 -1.49 3.76; F4 1.05 -1.74 1.82; F5 -0.70 1.22 3.96; F6 2.44 0.59 1.87; F7 -0.08 2.20 1.73; Rh(s) 0.30 0.29 -0.28; Al(s) -2.31 0.32 0.16; Al(s) 1.20 -2.15 0.12; Al(s) 2.93 0.34 0.22; Al(s) -0.55 2.79 0.14; H(l) 4.52 0.98 2.42; H(l) -2.22 2.75 3.26; H(l) 2.26 3.13 1.94"}}, "notes": ["In rev-vdW-DF2 the minimum just before the top lies 0.51 eV below the lowest state that the reactant's own search found, so no energy or rate is taken from that state.", "On the clean face's lowest proposed path DFT found no saddle, as it only falls towards the products, so there is no top to compare.", "Past the top further bonds part, to give RhF4* + 2 F*, so the path doesn't end at the equation's products."], "run_times": ["a search for a fragment's layers with the learned potential PET-MAD (168 atoms): 3,981 s on 16 vCPUs (AMD EPYC).", "anneals by molecular dynamics, and relaxations with a learned potential, and not DFT (103 atoms): 115 s on one shared H100.", "relaxations with a learned potential, and not DFT (103 atoms): 2 s on one shared H100.", "rev-vdW-DF2 relaxation of a slab in our DFT code, 5 runs (103 atoms): 120 to 215 s each on 16 vCPUs (AMD EPYC, Intel Xeon).", "rev-vdW-DF2 single point on a slab in our DFT code, with a search for lower electronic states, 2 runs (103 atoms): 24 to 285 s each on 16 vCPUs (AMD EPYC).", "a search for a fragment's poses with the learned potential PET-MAD (71 atoms): 1,091 s on 16 vCPUs (AMD EPYC).", "a search for a step's saddles with the learned potential PET-MAD, 2 runs (71 to 110 atoms): 720 to 1,642 s each on 16 vCPUs (AMD EPYC, Intel Xeon).", "a search for a fragment's poses among spectators with the learned potential PET-MAD (110 atoms): 515 s on 16 vCPUs (AMD EPYC).", "rev-vdW-DF2 search for a saddle and its ends in our DFT code, with the learned potential PET-MAD choosing the steps, 4 runs (110 atoms): 850 to 3,470 s each on 16 vCPUs (Intel Xeon).", "r²SCAN+rVV10 single point on a slab in our DFT code, with a search for lower electronic states (103 atoms): 163 s on 16 vCPUs (AMD EPYC).", "optB88-vdW single point on a slab in our DFT code, with a search for lower electronic states (103 atoms): 52 s on 16 vCPUs (AMD EPYC).", "RPBE single point on a slab in our DFT code, with a search for lower electronic states (103 atoms): 44 s on 16 vCPUs (AMD EPYC).", "rev-vdW-DF2 single point on a slab in our DFT code, with a search for lower electronic states (110 atoms): 181 s on 32 vCPUs (AMD EPYC).", "r²SCAN+rVV10 single point on a slab in our DFT code, with a search for lower electronic states (110 atoms): 296 s on 32 vCPUs (AMD EPYC).", "optB88-vdW single point on a slab in our DFT code, with a search for lower electronic states (110 atoms): 171 s on 32 vCPUs (Intel Xeon).", "RPBE single point on a slab in our DFT code, with a search for lower electronic states (110 atoms): 220 s on 32 vCPUs (Intel Xeon).", "rev-vdW-DF2 force constants of an adsorbate by finite differences in our DFT code, 2 runs (110 atoms): 615 to 1,048 s each on 16 vCPUs (Intel Xeon)."]}